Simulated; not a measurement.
{"film": "amorphous In–Ga–Zn oxide (In:Ga:Zn = 2:1:1)", "defect": "a proton", "series": "Protons in whole cells of amorphous In–Ga–Zn oxides, from film to film", "method": "Plane-wave PAW DFT in our DFT code, at the one k-point (¼, ¼, ¼) and at the film's own fixed lattice. r²SCAN found the structures, with the middle of a smooth cutoff at 330 eV in the searches and then at 540 eV. HSE06, DD-PBE0 and HISS are single points at those structures, at 510 eV. DD-PBE0 has 1/ε∞ = 0.267 of exact exchange, by the film's calculated ε∞, and HISS is a double range-separated hybrid. An even number of electrons was relaxed without spin, and then tested for a lower magnetic state in r²SCAN, but not in the hybrids. \"HSE06, relaxed\" has each structure converged again in HSE06. The search alone was at the k-point (½, ½, ½). A site is named by the metals about its O in the perfect film. The proton was relaxed from three starts on every O, and from more on the lower ones, with no anneal of the film. The hydride was relaxed in holes throughout the cell, and again about the lowest. A minimum or a hop wasn't kept if its atoms that move over 0.5 Å are 20 or more, and form a chain across the cell, and so join their own images. A glass can relax for good when it's disturbed. So at low or limiting minima the defect was undone and the film relaxed, and any gain of over 0.05 eV was added back there, and at each minimum that is nearer to that film than to the first. That test can miss a gain, so a low site may still owe some of its depth to one. It can also find a gain that a form hadn't taken, which puts that form too high. At −1, H was also searched throughout the cell as a hydroxyl beside two electrons that metals trap, mostly by drawing two metals together as the O between them made way. That search was at (¼, ¼, ¼), and passed over any form whose undoing left the glass itself lower. Each such form has its own correction for images. It had no hops, so how fast it arises is unknown. Hops between those minima were then tried in rounds, the likeliest to carry the flow first, by nudged elastic bands or from guessed saddles, and each saddle was converged and relaxed down both sides. It gets the lesser of their gains, and lies no lower than either. A converged elastic band also joins its own ends, at its top, and a low one that failed to was run longer, with twice the images. A band can step over a narrow saddle or a gain, or pass through a minimum or a hop that spans the cell, and so may join its ends too low. The search paired only minima whose O lie within 3.5 Å in the perfect film, and tried at most two hops between two O. But the film can shift two O together, so a last stage also allowed pairs whose O lie further apart, and any hop that was guessed to be low. It tried those that were likely to lower the way across, in up to six rounds. The long-range barrier is the top of the lowest way that was found from a site to its own periodic image, over the cell's lowest site, without the zero-point energy. The diffusivity D is that of one defect in equilibrium on the whole periodic network, as the mean of three axes. The search aims at the lowest way in any direction, so D is often that of one channel, which repeats from cell to cell. Rates are from harmonic transition-state theory with quantum modes and no thermal expansion, times Skodje and Truhlar's tunnelling factor for a parabolic barrier. A prefactor is one saddle's rate divided by exp(−barrier/kT), so it includes the zero-point energy, which the barrier leaves out. Every method's rate has r²SCAN's prefactor, in which any other mode within 15 cm⁻¹ of zero counts as 15. The modes are the whole cell's, at the search's settings. A site's share of the time includes its vibrations' free energy, and a rate from the lowest site counts only for that site's share. Only the sites and saddles that matter most were converged at 540 eV, and have their own hybrids and modes. The rest keep the search's energies, moved as those moved on average, though a hybrid can reorder them by a few tenths of an eV. A linear fit of ours, of the hybrids' energies to interatomic distances, then picked any further minima of charge +1 that a hybrid might put under the lowest, and up to three of those were converged too. One was passed over if it lay in another relaxed film, or if its own or a neighbour's undoing showed a gain in r²SCAN, or by that fit one of over half its depth in a hybrid. No value is the fit's. It also picked saddles to converge, where their assumed heights made a hybrid's way across seem too low or too high. A step's free energy is never taken as lower than that of either end. Where unconverged minima more than halved D in that way, the weightiest were converged too. A missed hop would make D too low, and a missed deeper site too high. A real film also has rarer and deeper sites than one cell, and other defects that trap, so fewer defects should move more slowly there. A formation energy has the Fermi level at the same method's conduction edge, with the atoms at rest, counts O from ½O₂ and H from ½H₂, and has Kumagai and Oba's correction for a charge's images, as the mean over the cell's converged structures at that charge. The level is the Fermi level at which the lowest forms that were found at the two charges tie, wherever they lie in the cell. It's counted from that edge, so one in the gap is negative. D at the edge is for the Fermi level at the conduction edge, if the proton freely becomes the cell's lowest hydride or, where that was searched, its lowest hydroxyl beside two trapped electrons, which are assumed not to move. It counts H's own three modes in each. A hydride can in fact hop, which may raise it by several decades where the (+1/−1) level is in the gap, while a lower form at −1 would lower it. In, Ga and Zn count as bonded to O within 2.65, 2.35 and 2.5 Å, and to H within 2.45, 2.2 and 2.25. A bond to O is broken or made if it passes that by 0.15 Å on both sides.", "film's_making": "The film is modelled by 8 cubic, periodic and stoichiometric cells of 171 atoms, with no surface and no hydrogen of their own. A learned potential cooled each from a melt, at 10 K/ps from 1,900 to 700 K, at no pressure. r²SCAN relaxed the cells to zero pressure, though a cube keeps a shear stress of about 1 GPa, and aged them: it put a vacancy (neutral, and +2) or a proton at each O, or a hydride beside each metal atom, relaxed, undid that and relaxed again, and kept any form that was over 0.04 eV lower with no O–O or metal–metal bond. A wider search can still find lower ones. A sputtered or ALD film isn't made so, and its structure may differ.", "known_errors": "In six cells of different compositions, r²SCAN's search went on with more starts at every O and about 70% more hops, but within its limits on which minima it pairs. That moved the barrier by at most 0.04 eV (3%), and D at 300 °C by at most 0.4 of a decade. An anneal by a learned potential, of 32 ps at up to 900 K, then led to a deeper site in two, by 0.12 and 0.18 eV (9 and 15% of the barrier, and about a decade in D), or in all six, by up to 0.5, if changes that span the cell count. In 14 cells the lowest site and the two weightiest saddles were converged again in a cell eight times as large, in r²SCAN at the lower cutoff and with no new search. The heights of 27 saddles moved by 0.12 eV (root mean square; 9% of the mean barrier), and by up to 0.3, while 1 didn't converge. None of those cells was of lowered density. Some of a site's depth in a hybrid may be a gain of the film's that r²SCAN lacks. The remaining tests were of single hops in such films. At the full cutoff and with opposite finite differences, 12 hops' r²SCAN prefactors moved by 0.08 of a decade (root mean square; 20%), but the harmonic approximation itself wasn't tested. At the same structures, 31 r²SCAN barriers differed in VASP by 0.05 eV (root mean square; 6%). Against the RPA at the same structures, 36 barriers of defects with H were on average 12% lower in r²SCAN, and 7 to 8% in HSE06 and DD-PBE0, while HISS's scattered by 12%. For 24 of bare vacancies, the root mean square difference was 5% in HSE06 and DD-PBE0, 10% in r²SCAN and 14% in HISS.", "lab_check": "For H⁺ in crystalline In₂O₃, HSE06's diffusivity at 450 °C was 6 times the measured one, within our bar of 30 times, but its activation energy was 44% (0.21 eV) too high, which misses our bar of 25%. In amorphous InGaZnO₄, HSE06's diffusivity (a geometric mean of eight cells) was off from four measured ones by a factor of 12 (from the logarithms' root mean square), within the bar of 30, being about 12 times too low at 100 °C and 19 times too high at 400. Its activation energy was 54% (0.44 eV) over the slope through those four, which misses the bar of 25%, and the other methods' were 46 to 68% over. The search was widened after the first comparison, in which HSE06 had a factor of 14 and 61%. The four are from one study, by way of a later paper's figure, of films rich in H whose ratio we took to be 1:1:1, and don't lie on one line: deuterium's slope up to 200 °C is 0.89 eV, and H's from 300 °C is 1.29. In crystalline ZnO, where we set no bar as measured slopes disagree, HSE06's diffusivity at 300 °C was about 85 times two measured ones, which traps may lower. Models of films' anneals and transistors' drift that were built on like calculations have missed their tests against measurements.", "cell": {"name": "cell 8", "atoms": "In36 Ga18 Zn18 O99", "side_Å": 12.94, "film's_density_g/cm³": 6.1, "defects_per_cm³": "5e+20"}, "search": "444 relaxations and 365 tried hops (5 of them in the last stage) gave 306 minima and 286 saddles that were kept. Of those, 2 sites and 13 tops were converged at 540 eV and kept, which in r²SCAN at 300 °C have 100% of the defect's time and 89% of the resistance. The main ones are given.", "lowest_sites": [{"site": "O 155 (In3Zn)", "hydrogen": [{"nearest_O_Å": 0.982, "next_O_Å": 1.8, "between_those_O_Å": 2.75, "nearest_O's_metals": "In at 2.08 Å (6 O), In at 2.29 Å (6 O), In at 2.50 Å (7 O)", "Bader_charge_e": 0.6}], "film's_change": {"furthest_move": "Zn by 1.21 Å", "move_over_0.5_Å": "1 Zn and 1 Ga", "bonds_broken": "1 Ga–O and 2 Zn–O", "bonds_made": "1 Ga–O and 1 Zn–O"}, "over_the_lowest_eV": {"r²SCAN": 0.0, "HSE06": 0.0, "DD-PBE0": 0.0, "HISS": 0.0, "HSE06, relaxed": 0.0}, "share_of_the_defect's_time_in_r²SCAN": {"100 °C": "100%", "400 °C": "100%"}}, {"site": "O 87 (InGa)", "hydrogen": [{"nearest_O_Å": 0.983, "next_O_Å": 1.88, "between_those_O_Å": 2.79, "nearest_O's_metals": "Ga at 1.87 Å (4 O), In at 2.17 Å (6 O)", "Bader_charge_e": 0.62}], "film's_change": {"furthest_move": "O by 0.66 Å", "move_over_0.5_Å": "1 O"}, "over_the_lowest_eV": {"r²SCAN": 0.3, "HSE06": 0.3, "DD-PBE0": 0.29, "HISS": 0.28, "HSE06, relaxed": 0.29}, "share_of_the_defect's_time_in_r²SCAN": {"100 °C": "0%", "400 °C": "0%"}}], "lowest_way_across_in_r²SCAN": {"steps": 19, "sites": "O 170 (In4), O 87 (InGa), O 130 (In3Zn), O 166 (InGaZn), O 155 (In3Zn), O 97 (In4), O 78 (In2Zn), O 131 (In2Zn2), O 139 (InGa2), O 170 (In4)"}, "limiting_steps": [{"step": "the film rearranges about the defect", "top": "a saddle", "sites": ["In2Zn2"], "H_moves_Å": 0.58, "film's_change": {"furthest_move": "Ga by 0.94 Å", "move_over_0.5_Å": "1 Ga", "bonds_broken": "1 In–O, 1 Ga–O and 1 Zn–O", "bonds_made": "1 Ga–O"}, "hydrogen": [{"nearest_O_Å": 0.984, "next_O_Å": 2.0, "between_those_O_Å": 2.98, "nearest_O's_metals": "Zn at 2.01 Å (5 O), In at 2.35 Å (6 O), Zn at 2.37 Å (5 O), In at 2.53 Å (6 O)", "Bader_charge_e": 0.56}], "atoms_within_3.5_Å_of_the_moving_H_xyz": "H 0.00 0.00 0.00; O 0.17 -0.91 -0.33; O -0.22 1.89 0.63; Zn 1.80 -0.26 -1.30; O -2.30 -0.16 0.46; In -0.98 -1.44 1.66; In -1.87 -0.03 -1.55; O -0.08 0.76 -2.36; Ga 0.93 1.35 1.95; O 0.70 -0.41 2.43; Ga 0.46 2.40 -1.61; O 2.08 1.83 -0.98; Zn -0.56 -3.07 -0.99; In -2.35 2.22 1.02; O 3.29 -1.02 -0.29", "imaginary_wavenumber_cm⁻¹": 103, "over_the_lowest_site_eV": {"r²SCAN": 1.39, "HSE06": 1.46, "DD-PBE0": 1.48, "HISS": 1.61, "HSE06, relaxed": 1.46}, "prefactor_from_r²SCAN's_lowest_site_THz": {"100 °C": 1.7, "200 °C": 1.6, "300 °C": 1.5, "400 °C": 1.5}, "share_of_the_network's_resistance_in_r²SCAN": {"100 °C": "37%", "400 °C": "17%"}}, {"step": "the proton moves to another O", "top": "a saddle", "sites": ["InGaZn", "InGaZn2"], "H_moves_Å": 1.4, "film's_change": {"furthest_move": "O by 0.45 Å", "bonds_made": "1 In–O"}, "hydrogen": [{"nearest_O_Å": 1.214, "next_O_Å": 1.29, "between_those_O_Å": 2.5, "nearest_O's_metals": "Ga at 1.98 Å (4 O), Zn at 2.04 Å (4 O), Zn at 2.27 Å (5 O), In at 2.59 Å (6 O)", "Bader_charge_e": 0.61}], "atoms_within_3.5_Å_of_the_moving_H_xyz": "H 0.00 0.00 0.00; O -0.71 -0.83 0.54; O 0.66 0.98 -0.52; Ga -0.73 0.52 1.99; Zn -1.32 -1.42 -1.32; O 1.07 0.03 2.14; O -2.08 0.44 -1.46; O 0.13 -0.93 -2.62; Zn 1.69 -1.51 -1.69; O -1.29 2.15 1.32; In -0.43 1.35 -2.45; Zn 0.66 -2.16 1.76; O 2.11 -1.99 0.17; Zn 0.30 2.90 0.07; Zn 2.73 -0.42 1.12; Ga 2.39 1.47 -1.16", "imaginary_wavenumber_cm⁻¹": 1081, "over_the_lowest_site_eV": {"r²SCAN": 1.66, "HSE06": 1.82, "DD-PBE0": 1.86, "HISS": 2.11, "HSE06, relaxed": 1.82}, "prefactor_from_r²SCAN's_lowest_site_THz": {"100 °C": 1500.0, "200 °C": 560.0, "300 °C": 310.0, "400 °C": 210.0}, "share_of_the_network's_resistance_in_r²SCAN": {"100 °C": "13%", "400 °C": "19%"}}, {"step": "the proton moves to another O", "top": "a saddle", "sites": ["InGa2", "In4"], "H_moves_Å": 3.14, "film's_change": {"furthest_move": "Ga by 1.08 Å", "move_over_0.5_Å": "1 Ga, 1 In, 1 O and 1 Zn", "bonds_broken": "2 In–O, 1 Ga–O and 1 Zn–O", "bonds_made": "1 Ga–O"}, "hydrogen": [{"nearest_O_Å": 1.2, "next_O_Å": 1.24, "between_those_O_Å": 2.43, "nearest_O's_metals": "Ga at 1.91 Å (4 O), Ga at 2.04 Å (4 O), In at 2.40 Å (6 O)", "Bader_charge_e": 0.6}], "atoms_within_3.5_Å_of_the_moving_H_xyz": "H 0.00 0.00 0.00; O 0.77 0.91 0.12; O -0.98 -0.76 -0.09; In -1.49 1.61 0.49; Ga 2.08 0.40 1.41; In -0.62 -1.31 -2.11; In 0.25 -2.39 0.98; Ga 1.34 1.38 -1.78; O 1.09 -2.19 -1.05; O -1.48 1.68 -1.55; O 1.91 -1.37 1.71; O 0.98 -0.15 -2.81; O -0.93 1.29 2.64; O -1.49 -1.95 2.17; Zn 2.71 -1.22 -1.67; In -3.06 -1.37 0.69", "imaginary_wavenumber_cm⁻¹": 788, "over_the_lowest_site_eV": {"r²SCAN": 1.48, "HSE06": 1.53, "DD-PBE0": 1.55, "HISS": 1.67, "HSE06, relaxed": 1.52}, "prefactor_from_r²SCAN's_lowest_site_THz": {"100 °C": 54.0, "200 °C": 23.0, "300 °C": 14.0, "400 °C": 9.7}, "share_of_the_network's_resistance_in_r²SCAN": {"100 °C": "21%", "400 °C": "11%"}, "sets_the_barrier_in": ["r²SCAN"]}, {"step": "the proton turns on its O", "top": "a saddle", "sites": ["InGaZn"], "H_moves_Å": 2.25, "film's_change": {"furthest_move": "Zn by 0.59 Å", "move_over_0.5_Å": "1 Zn", "bonds_broken": "1 Zn–O", "bonds_made": "1 Zn–O"}, "hydrogen": [{"nearest_O_Å": 0.959, "next_O_Å": 2.59, "between_those_O_Å": 3.43, "nearest_O's_metals": "Ga at 1.88 Å (4 O), Zn at 1.96 Å (5 O)", "Bader_charge_e": 0.52}], "atoms_within_3.5_Å_of_the_moving_H_xyz": "H 0.00 0.00 0.00; O 0.27 -0.36 -0.85; Ga -0.19 1.01 -2.06; In -0.20 -0.41 2.31; Zn 2.17 -0.83 -0.93; O -1.96 0.64 1.56; O -1.21 -2.03 1.19; O -1.47 1.90 -1.15; O 0.35 1.66 2.36; In -1.11 2.58 0.89; In -2.81 -0.84 0.39; O 2.96 0.68 0.20; O 1.70 -1.30 2.46; O 0.81 3.31 0.15; In 2.28 2.22 1.39; O 1.25 1.88 -2.67", "imaginary_wavenumber_cm⁻¹": 326, "over_the_lowest_site_eV": {"r²SCAN": 1.51, "HSE06": 1.54, "DD-PBE0": 1.55, "HISS": 1.67, "HSE06, relaxed": 1.54}, "prefactor_from_r²SCAN's_lowest_site_THz": {"100 °C": 6.0, "200 °C": 5.7, "300 °C": 5.6, "400 °C": 5.5}, "share_of_the_network's_resistance_in_r²SCAN": {"100 °C": "1%", "400 °C": "1%"}, "sets_the_barrier_in": ["HSE06", "DD-PBE0", "HISS", "HSE06, relaxed"]}], "long-range_barrier_eV": {"r²SCAN": 1.48, "HSE06": 1.54, "DD-PBE0": 1.55, "HISS": 1.67, "HSE06, relaxed": 1.54}, "its_range_across_methods": {"eV": 0.19, "percent_of_their_mean": 12}, "that_barrier_plus_the_lowest_site's_formation_energy_eV": {"r²SCAN": -0.1, "HSE06": 0.09, "DD-PBE0": 0.45, "HISS": 0.49, "HSE06, relaxed": 0.12}, "level_(+1/−1)_between_the_lowest_forms,_with_H⁻_alone_at_−1,_from_the_conduction_edge_eV": {"r²SCAN": 1.28, "HSE06": 1.17, "DD-PBE0": 0.8, "HISS": 0.85, "HSE06, relaxed": 1.08}, "that_level_with_the_lower_of_H⁻_and_a_hydroxyl_beside_two_trapped_electrons_eV": {"r²SCAN": 0.85, "HSE06": 0.67, "DD-PBE0": 0.32, "HISS": 0.45, "HSE06, relaxed": 0.63}, "methods_agree_on_that_one's_sign": true, "note_on_it": "In r²SCAN it rests on a shallow trap, whose electrons the band may take in a larger cell.", "diffusivity": {"100 °C": {"log10_of_D_in_cm²/s": {"r²SCAN": -21.0, "HSE06": -22.0, "DD-PBE0": -22.2, "HISS": -24.0, "HSE06, relaxed": -21.9}, "range_in_decades": 3.0, "log10_of_D_at_the_edge": "the same", "proton's_over_deuteron's_in_r²SCAN": 2.0}, "200 °C": {"log10_of_D_in_cm²/s": {"r²SCAN": -17.0, "HSE06": -17.8, "DD-PBE0": -18.0, "HISS": -19.3, "HSE06, relaxed": -17.8}, "range_in_decades": 2.3, "log10_of_D_at_the_edge": "the same", "proton's_over_deuteron's_in_r²SCAN": 1.8}, "300 °C": {"log10_of_D_in_cm²/s": {"r²SCAN": -14.3, "HSE06": -15.0, "DD-PBE0": -15.2, "HISS": -16.2, "HSE06, relaxed": -15.0}, "range_in_decades": 1.9, "log10_of_D_at_the_edge": "the same", "proton's_over_deuteron's_in_r²SCAN": 1.7}, "400 °C": {"log10_of_D_in_cm²/s": {"r²SCAN": -12.5, "HSE06": -13.1, "DD-PBE0": -13.3, "HISS": -14.1, "HSE06, relaxed": -13.1}, "range_in_decades": 1.6, "log10_of_D_at_the_edge": "the same", "proton's_over_deuteron's_in_r²SCAN": 1.6}}, "Arrhenius_fit_of_D": {"activation_energy_eV": {"r²SCAN": 1.41, "HSE06": 1.48, "DD-PBE0": 1.49, "HISS": 1.64, "HSE06, relaxed": 1.46}, "log10_of_D0_in_cm²/s": {"r²SCAN": -2.0, "HSE06": -2.0, "DD-PBE0": -2.1, "HISS": -1.8, "HSE06, relaxed": -2.2}}, "notes": ["The defect was undone at 34 minima of charge +1, and the film gained under 0.05 eV at each."], "run_times": ["rough r²SCAN relaxations of a search, in our DFT code, 33 runs (171 atoms): 39 to 268 s each on 4 vCPUs (AMD EPYC, Intel Xeon).", "rough r²SCAN searches for saddles, from guesses or nudged elastic bands, with their descents, in our DFT code, 120 runs (172 atoms): 825 to 3,747 s each on 4 vCPUs (AMD EPYC, Intel Xeon).", "rough r²SCAN nudged elastic bands with twice the images, and their saddles and descents, in our DFT code (172 atoms): 801 s on 8 vCPUs (AMD EPYC).", "rough r²SCAN searches for saddles, from guesses or nudged elastic bands, with their descents, in our DFT code, 5 runs (172 atoms): 260 to 1,059 s each on 8 vCPUs (AMD EPYC, Intel Xeon).", "rough r²SCAN relaxations of a search, in our DFT code, 7 runs (171 atoms): 33 to 145 s each on 8 vCPUs (AMD EPYC, Intel Xeon).", "r²SCAN relaxation and single point, in our DFT code (172 atoms): 15 s on one H100.", "single points in HSE06, DD-PBE0, HISS, with the search for lower states, in our DFT code, 5 runs (172 atoms): 46 to 56 s each on one H100.", "HSE06 relaxation and single point, in our DFT code, 3 runs (172 atoms): 27 to 32 s each on one H200.", "the whole cell's rough r²SCAN force constants, by finite differences, in our DFT code, 10 runs (172 atoms): 121 to 180 s each on one H200.", "r²SCAN relaxation and single point, in our DFT code, 2 runs (172 atoms): 19 to 24 s each on one H200.", "single points in HSE06, DD-PBE0, HISS, with the search for lower states, in our DFT code, 10 runs (172 atoms): 39 to 60 s each on one H200.", "r²SCAN saddle search and single point, in our DFT code, 8 runs (172 atoms): 14 to 25 s each on one H200.", "HSE06 saddle search and single point, in our DFT code, 8 runs (172 atoms): 27 to 43 s each on one H200.", "the molecule H₂ in each method, in our DFT code (2 atoms): 179 s on 8 vCPUs (AMD EPYC).", "r²SCAN saddle search and single point, in our DFT code, 3 runs (172 atoms): 239 to 430 s each on 8 vCPUs (AMD EPYC, Intel Xeon).", "HSE06 saddle search and single point, in our DFT code, 3 runs (172 atoms): 32 to 35 s each on one H100.", "the whole cell's rough r²SCAN force constants, by finite differences, in our DFT code, 3 runs (172 atoms): 136 to 159 s each on one H100.", "r²SCAN relaxation and single point, in our DFT code (172 atoms): 230 s on 8 vCPUs (AMD EPYC).", "HSE06 relaxation and single point, in our DFT code (172 atoms): 29 s on one H100."]}